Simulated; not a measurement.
{"formula": "MoS2", "space_group": "P-6m2", "property": "spin–orbit splittings at the band edges", "method": {"name": "r²SCAN with spin–orbit coupling", "program": "dft", "known_error": "In our tests on 11 semiconductors with no atom heavier than tellurium, r²SCAN's split-off energies were typically 5% under the measured ones (in Carrier and Wei, arXiv:cond-mat/0403409), while its gaps are usually too narrow, and its spin splittings have had only one test against measurement (Sakano et al., arXiv:1205.3005)."}, "notes": ["The bands, and so the gap, were made self-consistent with spin–orbit coupling, with no atom moved.", "The remaining notes are on the crystal's structure and ground state.", "The gap in r²SCAN+rVV10 is typically 20 to 30% too narrow, by our tests."], "values": {"r²SCAN_gap_without_the_coupling_eV": 1.34, "r²SCAN_gap_with_the_coupling_eV": 1.34, "valence_top_at": "A", "conduction_bottom_at": "K", "valence_spin_splitting_meV": 0, "valence_spin_splitting_coefficient_α_eV_Å": "under 0.05", "conduction_spin_splitting_meV": 3}, "structure": {"cell": {"a": 3.171, "c": 6.81}, "sites": [["Mo", "1a", 0, 0, 0], ["S", "2h", "1/3", "2/3", 0.2285]], "relaxed_in": "r²SCAN+rVV10", "starting_structure": "a calculated one from the Alexandria database"}, "ground_state": {"method": "r²SCAN+rVV10", "program": "dft", "energy_above_hull_meV_per_atom": 25, "magnetic_order": "none"}, "notes_on_the_results": {"notes": ["Without the coupling, neither edge is a threefold level that lies clear of the other bands, so no split-off energy is given.", "Spins at the valence edge: the band's two branches lie within 1 meV of each other. Near A they have no splitting that is linear in k, or one with a coefficient under 0.05 eV Å.", "Spins at the conduction edge: the band's two branches lie 3.1 meV apart. The edge is a valley away from the k-points at which time reversal makes them meet, so it has no linear coefficient.", "The remaining notes are on the crystal's structure and ground state.", "The crystal lies 25 meV per atom above another structure of this formula, a measured one (COD 1531960) in space group P6_3/mmc."]}, "run_times": {"this_property": ["r²SCAN single point, 2 runs (3 atoms): 6 s (196 k-points) and 8 s (864 k-points) on 4 vCPUs (AMD EPYC).", "r²SCAN single point with band energies, 2 runs (3 atoms, 196 k-points): 6 s (bands at 9 k-points) and 9 s (bands at 105 k-points) on 4 vCPUs (AMD EPYC).", "r²SCAN+SOC single point with band energies (3 atoms, 196 k-points, with a search for the band edges over many further k-points): 15 s on 4 vCPUs (AMD EPYC).", "Together these used 2.9 vCPU-minutes."]}}